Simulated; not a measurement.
{"formula": "C12H14Cl4CuF2N2", "space_group": "P2_1/c", "property": "band gap and magnetic moments under pressure", "method": {"name": "r²SCAN+rVV10, from cells of slightly less and more volume with the shape and atoms relaxed, at 0 K", "program": "dft", "known_error": "In our tests of r²SCAN on nine mostly stiff crystals without moments, the gap's dE/d ln V was on average 1.0 eV from the measured one and its dE/dP 7 meV per GPa, though a soft crystal's error per GPa can be many times that, and those tests say nothing of a magnet's slopes."}, "notes": ["Its molecules, chains or layers are only weakly bound to one another, so the modulus, and any slope per GPa, is rough.", "The remaining notes are on the crystal's structure and ground state.", "r²SCAN binds monovalent Cu in halides too weakly against divalent Cu and the metal, by 0.3 to 0.5 eV for each Cu atom in our tests against measurement. So it makes the real CuCl, CuBr and CuI unstable, and halides with less Cu too stable.", "Without a U, the gap in r²SCAN+rVV10 of a compound with moments on an open d shell can be several times too narrow.", "r²SCAN+rVV10 can choose the wrong magnetic order, or give one to a crystal that really has none."], "caution": "The crystal's structure or ground state is in some doubt; see the notes after the results.", "values": {"gap_slope_with_pressure_meV_per_GPa": -198, "gap_slope_with_log_volume_eV": 2.6, "least_direct_gap_slope_with_log_volume_eV": 3.2, "log_moment_slope_with_log_volume": null, "hydrostatic_bulk_modulus_GPa": 13.1}, "structure": {"cell": {"a": 15.082, "b": 7.229, "c": 7.019, "beta": 97.5}, "sites": [["N", "4e", 0.1493, 0.0263, 0.523], ["H", "4e", 0.1108, 0.5611, 0.0958], ["H", "4e", 0.1344, 0.003, 0.3766], ["H", "4e", 0.1299, 0.1617, 0.5451], ["H", "4e", 0.227, 0.7009, 0.2947], ["H", "4e", 0.279, 0.2147, 0.3882], ["H", "4e", 0.3897, 0.7127, 0.4203], ["H", "4e", 0.4416, 0.2026, 0.5131], ["Cu", "2a", 0, 0, 0], ["C", "4e", 0.2448, 0.0079, 0.5866], ["C", "4e", 0.2744, 0.6144, 0.2332], ["C", "4e", 0.3036, 0.121, 0.5034], ["C", "4e", 0.3649, 0.6209, 0.3035], ["C", "4e", 0.3941, 0.1149, 0.5725], ["C", "4e", 0.4223, 0.504, 0.2228], ["Cl", "4e", 0.0208, 0.71, 0.2632], ["Cl", "4e", 0.152, 0.0388, 0.0665], ["F", "4e", 0.5101, 0.5045, 0.2938]], "relaxed_in": "r²SCAN+rVV10", "starting_structure": "a measured one from the Crystallography Open Database"}, "ground_state": {"method": "r²SCAN+rVV10", "program": "dft", "energy_above_hull_meV_per_atom": 167, "band_gap_eV": 0.99, "magnetic_order": "ferromagnetic", "kind_of_order_is_decided_in_this_method": false}, "notes_on_the_results": {"notes": ["With 2% less and more volume (steps of 0.02 in ln V), and the shape and atoms relaxed, in the same magnetic order, the pressure changes by +0.29 and −0.24 GPa, which is a bulk modulus of 13.1 GPa. Each 1% of volume changes a by 0.38%, b by 0.45% and c by 0.21%, and the angles too.", "The r²SCAN+rVV10 gap changes by −54 meV when squeezed and by +50 meV when stretched, so dE/d ln V is 2.60 eV and dE/dP is −198.4 meV per GPa.", "The least direct gap changes by −65 meV when squeezed and by +63 meV when stretched, so its dE/d ln V is 3.20 eV and its dE/dP is −243.8 meV per GPa.", "The moments are too weak for a slope, at 0.032 μB per atom. From the squeezed cell to the stretched one, the integral of the spin density's size is 0.032, 0.032 and 0.032 μB per atom.", "The remaining notes are on the crystal's structure and ground state.", "Its volume ends 6% smaller than in the measured structure from which it began. The calculation leaves out thermal and zero-point expansion.", "The magnetic order is undecided, since the lowest states are too close to rank with confidence."]}, "run_times": {"this_property": ["r²SCAN+rVV10 relaxation in a fixed cell, 9 runs (70 atoms, 60 k-points, spin-polarised): from 49 s (1 step) to 5.3 min (7 steps) on 16 vCPUs, summing to 23 min.", "r²SCAN+rVV10 single point with band energies, 3 runs (70 atoms, 60 k-points, bands at 28 k-points, spin-polarised): 73 to 80 s each on 16 vCPUs, summing to 3.8 min.", "Together these used 7.1 vCPU-hours."]}}